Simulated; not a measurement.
{"material": "amorphous SiO₂/largely crystalline HfO₂ with an oxide layer of 75% V and 25% Nb", "family": "dipole layers between amorphous silica and largely crystalline hafnia", "design": {"dopant": "V", "codopant": "Nb", "share": 25}, "added_cations_1e14_per_cm2": {"Nb": 1.81, "V": 5.44}, "method": "Learned potentials made this structure. NEP89 quenched the two films, and PET-MAD relaxed them, and then, with every mass set to 25 u, melted the middle of the stack at 5000 K, held it at 3200 K for 4.5 ps, cooled it to 1400 K in 9 ps and then to 100 K, and relaxed it. r²SCAN at 500 eV (PAW, Γ point, dipole correction) then relaxed it for up to 12 steps, towards 0.12 eV/Å. Atoms tagged 0 stayed where the potentials put them, and those tagged 2 moved as one body. The undoped stacks' and crystalline oxides' values were calculated beforehand in the DFT code, with the same PAW files. A threshold shift is the vacuum step of a blank, which is the same stack with a layer of HfO₂, less this stack's.", "check_against_measurements": "This method missed its check: for six elements, differences between mean shifts were 0.32 V off, where 0.25 was allowed and predicting no change gives 0.44. That supports a large change's direction, and not its size. The other quantities are unchecked. No measured shift was compared for Nb. No measured shift was compared for V.", "limits": "There is no silicon channel, gate metal or fixed charge, and the layer was put at the interface by hand. The potentials have no explicit long-range electrostatics. PET-MAD's energies favour large dipoles more than r²SCAN's do, so it probably exaggerates differences between layers. The slab's free faces can set its gap. The melt's height is fixed by an assumed volume for each oxide, which the added thickness mostly repeats.", "note": "This is one small glass. Its step scatters from glass to glass by 0.6 to 1.2 V, depending on the layer, so only the mean of many is a prediction. A state's shares are as the DFT code divides it among the atoms, and another division would give other shares.", "zero_of_the_shifts": "The blank only adds HfO₂ to HfO₂, which should shift nothing, yet its vacuum step lies 0.26 ± 0.05 V from that of the stack with no layer, for an unknown cause. So the zero of these shifts is unsure by about that much, and those from the blank were mostly more negative than the measured ones.", "threshold_shift_of_all_cells_V": {"mean": -0.271, "standard_error": 0.072, "cells": 125, "mean_from_the_stack_with_no_layer": -0.012}, "r2SCAN": {"vacuum_step_hafnia_less_silica_eV": -0.828, "slab_gap_eV": 2.05, "highest_filled_state_shares": {"O": 0.95, "Si": 0.0, "Hf": 0.05, "Nb": 0.0, "V": 0.0}, "lowest_empty_state_shares": {"O": 0.24, "Si": 0.02, "Hf": 0.0, "Nb": 0.02, "V": 0.72}, "threshold_shift_V": -1.027, "largest_force_left_eV_per_angstrom": 0.093, "dopants": {"Nb": {"effective_coordination_number": 4.46, "oxygen_bond_angstrom": 1.912, "share_of_its_oxygens_on_Si": 0.2, "share_of_its_oxygens_on_Hf": 0.4}, "V": {"effective_coordination_number": 3.88, "oxygen_bond_angstrom": 1.721, "share_of_its_oxygens_on_Si": 0.3, "share_of_its_oxygens_on_Hf": 0.26}}, "Si_O_Si_bridges": 42, "oxygens_on_one_Si": 12, "O_O_bonds": 0}, "structure_from_the_learned_potentials": {"cell_angstrom": [10.5, 10.5, 30.0], "elements": "O O O O O O O O O O Si O O Si O Si O Si Si Si O O Si O Si Si O O O O O O O O O Si Si Si Si O O O O Si Si Si Si O O O O O O Si O Si Si Si O Si Si O O O Si O O O O O O O Hf O O Hf O O O Hf Hf O Hf O Hf Hf Hf Hf O Hf O O Hf O O O Hf Hf Hf O O O O O O O O O O O O Hf Hf O Hf Hf O O O Hf O O Hf O O O O O Hf O O O O O O Hf O O Hf O O O O Hf O O O O O O Nb O O V O O Nb O O O V V O O V V O O O O O V", "tags": "0000001010011001100101110011100000010111111100110101001010111010101111111112112222111122112121221122222111122212112212111111212121221221221122221111111111111111111111111111", "positions_angstrom": [[5.554, 1.892, 6.31], [6.562, 4.452, 5.802], [10.26, 9.547, 7.747], [0.335, 1.472, 8.866], [4.855, 10.169, 7.674], [3.696, 0.195, 5.334], [8.831, 4.942, 11.663], [0.95, 10.071, 5.42], [1.166, 8.886, 12.824], [6.982, 8.707, 7.775], [5.445, 3.518, 6.604], [2.635, 3.262, 14.919], [4.662, 1.049, 11.432], [2.313, 3.588, 6.238], [0.058, 5.784, 8.013], [3.803, 6.831, 9.763], [4.705, 7.74, 17.524], [0.138, 5.9, 6.398], [1.889, 1.726, 8.47], [4.654, 3.415, 18.692], [4.656, 7.613, 8.579], [2.169, 7.103, 9.485], [1.382, 8.978, 14.434], [7.885, 3.612, 9.651], [2.177, 0.62, 5.794], [10.296, 10.442, 9.076], [7.636, 7.354, 11.424], [2.028, 0.677, 11.973], [9.016, 2.269, 11.52], [8.821, 9.131, 5.717], [3.919, 3.954, 6.146], [5.776, 3.847, 8.194], [0.394, 7.495, 6.048], [2.238, 0.575, 7.402], [6.264, 9.827, 5.534], [5.728, 10.336, 11.449], [7.304, 8.705, 6.162], [3.152, 1.554, 11.2], [0.77, 6.158, 9.488], [9.688, 6.852, 13.078], [8.848, 0.157, 9.787], [6.334, 5.56, 10.212], [4.716, 7.27, 11.105], [2.668, 4.619, 11.061], [7.601, 5.665, 6.244], [6.919, 4.729, 8.998], [8.694, 0.695, 11.322], [7.306, 8.773, 16.953], [7.612, 5.646, 7.866], [3.738, 5.203, 9.961], [9.173, 5.46, 5.797], [9.846, 0.023, 12.231], [2.057, 3.175, 7.785], [10.387, 9.056, 6.204], [0.763, 9.722, 10.197], [5.102, 0.3, 6.19], [6.17, 6.581, 11.461], [5.566, 8.991, 8.54], [1.22, 4.805, 10.305], [0.84, 10.076, 11.786], [8.134, 3.567, 11.245], [7.103, 7.134, 5.707], [5.275, 9.584, 15.576], [1.957, 2.213, 5.371], [9.066, 6.545, 11.615], [1.336, 4.87, 5.888], [5.775, 9.546, 10.043], [5.293, 9.389, 12.716], [6.198, 5.828, 12.904], [10.096, 6.874, 10.39], [2.939, 1.454, 9.62], [7.196, 0.392, 11.801], [8.277, 8.978, 18.803], [1.647, 10.175, 20.144], [4.621, 4.07, 13.835], [1.356, 7.378, 23.134], [9.911, 4.929, 16.023], [2.566, 7.058, 18.741], [8.356, 6.012, 24.61], [10.106, 4.712, 24.239], [4.859, 2.128, 23.137], [4.859, 6.009, 24.606], [10.179, 6.022, 20.398], [10.047, 1.92, 18.844], [1.164, 3.375, 18.968], [6.645, 6.205, 20.492], [6.604, 9.961, 24.236], [6.609, 4.716, 24.237], [9.802, 4.326, 19.366], [6.43, 0.553, 20.321], [6.605, 8.489, 22.844], [7.895, 3.649, 17.236], [1.355, 2.127, 23.138], [1.328, 7.332, 20.947], [1.355, 8.818, 24.659], [8.354, 0.759, 24.613], [3.467, 5.789, 17.305], [10.195, 0.761, 20.524], [10.104, 9.963, 24.237], [3.107, 3.238, 22.852], [10.106, 3.239, 22.851], [8.353, 8.818, 24.656], [4.86, 3.569, 24.663], [9.746, 9.424, 20.159], [10.182, 9.794, 17.687], [8.427, 6.943, 21.035], [4.818, 7.005, 21.022], [4.853, 0.759, 24.609], [10.106, 8.488, 22.847], [3.106, 8.49, 22.847], [1.328, 2.065, 20.93], [8.356, 7.377, 23.132], [3.017, 6.147, 20.496], [6.152, 2.675, 14.976], [4.855, 7.377, 23.132], [3.107, 4.712, 24.239], [7.737, 0.547, 18.784], [1.357, 6.008, 24.607], [4.302, 1.19, 16.767], [3.135, 1.029, 20.503], [4.53, 10.432, 19.371], [1.548, 4.783, 20.442], [4.196, 9.798, 17.494], [0.898, 5.086, 14.15], [8.357, 3.57, 24.663], [9.59, 2.065, 15.858], [10.104, 5.96, 22.651], [4.04, 0.951, 14.15], [8.356, 2.126, 23.139], [4.463, 3.848, 17.086], [1.356, 3.566, 24.666], [3.099, 0.711, 22.652], [10.039, 7.277, 18.846], [3.106, 5.962, 22.652], [10.102, 0.71, 22.654], [1.082, 8.617, 18.972], [4.856, 8.817, 24.66], [6.603, 0.711, 22.652], [8.131, 2.983, 19.163], [6.86, 9.137, 20.199], [1.353, 0.758, 24.611], [6.608, 5.961, 22.649], [6.609, 3.24, 22.85], [3.105, 9.964, 24.237], [3.282, 2.669, 19.237], [2.792, 5.436, 12.452], [1.921, 4.677, 17.693], [7.96, 4.264, 14.427], [4.896, 1.741, 21.146], [8.322, 1.777, 20.958], [0.271, 0.787, 16.677], [0.698, 7.709, 15.186], [2.953, 3.107, 11.54], [2.512, 4.861, 14.161], [4.467, 5.006, 19.251], [6.124, 6.077, 16.099], [4.391, 2.518, 15.478], [0.873, 10.376, 15.087], [2.321, 9.469, 17.536], [1.55, 1.819, 17.379], [9.972, 6.493, 14.788], [4.42, 9.821, 14.197], [6.728, 3.373, 12.126], [7.308, 4.429, 20.247], [8.807, 3.69, 15.83], [6.279, 4.174, 13.609], [6.002, 2.572, 18.961], [8.651, 7.03, 15.454], [2.998, 8.874, 14.583], [3.107, 5.971, 15.349], [7.157, 6.89, 18.633], [6.382, 7.325, 17.118]]}, "structure_after_r2SCAN": {"cell_angstrom": [10.5, 10.5, 30.0], "elements": "O O O O O O O O O O Si O O Si O Si O Si Si Si O O Si O Si Si O O O O O O O O O Si Si Si Si O O O O Si Si Si Si O O O O O O Si O Si Si Si O Si Si O O O Si O O O O O O O Hf O O Hf O O O Hf Hf O Hf O Hf Hf Hf Hf O Hf O O Hf O O O Hf Hf Hf O O O O O O O O O O O O Hf Hf O Hf Hf O O O Hf O O Hf O O O O O Hf O O O O O O Hf O O Hf O O O O Hf O O O O O O Nb O O V O O Nb O O O V V O O V V O O O O O V", "tags": "0000001010011001100101110011100000010111111100110101001010111010101111111112112222111122112121221122222111122212112212111111212121221221221122221111111111111111111111111111", "positions_angstrom": [[5.554, 1.892, 6.31], [6.562, 4.452, 5.802], [10.26, 9.547, 7.747], [0.335, 1.472, 8.866], [4.855, 10.169, 7.674], [3.696, 0.195, 5.334], [8.856, 4.999, 11.652], [0.95, 10.071, 5.42], [1.205, 8.943, 12.817], [6.982, 8.707, 7.775], [5.445, 3.518, 6.604], [2.628, 3.372, 14.831], [4.69, 1.094, 11.382], [2.313, 3.588, 6.238], [0.058, 5.784, 8.013], [3.793, 6.846, 9.755], [4.696, 7.928, 17.404], [0.138, 5.9, 6.398], [1.889, 1.726, 8.47], [4.628, 3.638, 18.597], [4.656, 7.613, 8.579], [2.163, 7.118, 9.473], [1.389, 9.105, 14.427], [7.906, 3.636, 9.65], [2.177, 0.62, 5.794], [10.296, 10.442, 9.076], [7.637, 7.405, 11.337], [2.052, 0.714, 11.95], [9.043, 2.312, 11.512], [8.821, 9.131, 5.717], [3.919, 3.954, 6.146], [5.776, 3.847, 8.194], [0.394, 7.495, 6.048], [2.238, 0.575, 7.402], [6.264, 9.827, 5.534], [5.749, 10.378, 11.425], [7.304, 8.705, 6.162], [3.174, 1.589, 11.179], [0.767, 6.173, 9.477], [9.662, 6.985, 13.037], [8.851, 0.176, 9.783], [6.326, 5.571, 10.201], [4.705, 7.293, 11.089], [2.667, 4.638, 11.02], [7.601, 5.665, 6.244], [6.919, 4.729, 8.998], [8.712, 0.739, 11.31], [7.337, 8.994, 16.875], [7.612, 5.646, 7.866], [3.739, 5.217, 9.925], [9.173, 5.46, 5.797], [9.868, 0.065, 12.211], [2.057, 3.175, 7.785], [10.387, 9.056, 6.204], [0.772, 9.732, 10.191], [5.102, 0.3, 6.19], [6.176, 6.633, 11.416], [5.566, 8.991, 8.54], [1.215, 4.812, 10.276], [0.862, 10.115, 11.771], [8.168, 3.618, 11.242], [7.103, 7.134, 5.707], [5.311, 9.748, 15.538], [1.957, 2.213, 5.371], [9.067, 6.608, 11.584], [1.336, 4.87, 5.888], [5.788, 9.558, 10.036], [5.304, 9.45, 12.698], [6.236, 5.92, 12.873], [10.107, 6.912, 10.365], [2.952, 1.471, 9.605], [7.211, 0.443, 11.781], [8.253, 9.175, 18.75], [1.606, 10.422, 20.041], [4.628, 4.194, 13.782], [1.326, 7.625, 23.021], [9.918, 5.134, 16.005], [2.534, 7.265, 18.624], [8.326, 6.259, 24.497], [10.076, 4.96, 24.126], [4.828, 2.376, 23.024], [4.828, 6.256, 24.493], [10.15, 6.252, 20.297], [10.008, 2.144, 18.73], [1.128, 3.587, 18.87], [6.615, 6.472, 20.388], [6.574, 10.209, 24.123], [6.579, 4.963, 24.124], [9.774, 4.553, 19.271], [6.402, 0.761, 20.232], [6.574, 8.736, 22.731], [7.869, 3.85, 17.149], [1.325, 2.374, 23.026], [1.3, 7.572, 20.833], [1.325, 9.065, 24.546], [8.324, 1.007, 24.501], [3.418, 5.99, 17.205], [10.167, 0.991, 20.414], [10.074, 10.21, 24.124], [3.077, 3.486, 22.74], [10.076, 3.486, 22.738], [8.323, 9.066, 24.543], [4.829, 3.816, 24.551], [9.732, 9.644, 20.077], [10.167, 10.011, 17.617], [8.402, 7.215, 20.904], [4.78, 7.257, 20.906], [4.822, 1.007, 24.496], [10.076, 8.736, 22.734], [3.076, 8.737, 22.734], [1.295, 2.308, 20.807], [8.325, 7.624, 23.019], [2.992, 6.383, 20.39], [6.178, 2.84, 14.931], [4.825, 7.624, 23.02], [3.077, 4.96, 24.126], [7.722, 0.738, 18.723], [1.327, 6.255, 24.494], [4.308, 1.37, 16.702], [3.11, 1.259, 20.397], [4.497, 10.63, 19.29], [1.524, 5.022, 20.316], [4.177, 9.977, 17.427], [0.853, 5.198, 14.074], [8.327, 3.817, 24.551], [9.585, 2.271, 15.762], [10.073, 6.207, 22.539], [4.09, 1.089, 14.096], [8.326, 2.374, 23.026], [4.451, 4.048, 16.985], [1.325, 3.814, 24.554], [3.068, 0.958, 22.54], [10.023, 7.49, 18.742], [3.076, 6.209, 22.54], [10.072, 0.958, 22.541], [1.052, 8.845, 18.89], [4.825, 9.064, 24.547], [6.573, 0.958, 22.54], [8.102, 3.231, 19.092], [6.8, 9.34, 20.11], [1.323, 1.006, 24.498], [6.578, 6.208, 22.536], [6.579, 3.487, 22.737], [3.074, 10.212, 24.124], [3.259, 2.887, 19.125], [2.774, 5.497, 12.386], [1.891, 4.87, 17.575], [7.974, 4.446, 14.378], [4.864, 1.978, 21.033], [8.297, 2.03, 20.858], [0.255, 0.982, 16.594], [0.713, 7.827, 15.17], [2.965, 3.14, 11.522], [2.468, 4.975, 14.095], [4.421, 5.224, 19.145], [6.175, 6.31, 15.952], [4.395, 2.688, 15.416], [0.843, 10.515, 15.024], [2.307, 9.685, 17.462], [1.538, 1.993, 17.304], [9.954, 6.637, 14.759], [4.442, 9.953, 14.165], [6.756, 3.439, 12.108], [7.278, 4.697, 20.143], [8.816, 3.883, 15.777], [6.29, 4.269, 13.566], [5.981, 2.808, 18.876], [8.66, 7.25, 15.412], [3.007, 9.047, 14.612], [3.094, 6.109, 15.232], [7.126, 7.092, 18.513], [6.388, 7.55, 16.987]]}, "run_times": ["melt and quench of 2 cells with the learned potential PET-MAD, 64 runs (172 atoms): 3,737 to 7,446 s each on 4 vCPUs (AMD EPYC, Intel Xeon).", "r²SCAN relaxation, 128 runs (172 atoms): 113 to 1,363 s each on 16 vCPUs (AMD EPYC, Intel Xeon).", "HSE06 single point, 4 runs (172 atoms): 660 to 1,230 s each on 16 vCPUs (AMD EPYC, Intel Xeon)."]}